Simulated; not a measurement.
{"step": "BCl* → B* + Cl*", "face": "Rh(211)", "about": "Part of a network of reactions for the thermal atomic layer deposition of Rh on itself. The slab was cut from the crystal at rev-vdW-DF2's lattice (a = 3.811 Å), and is 8.4 Å thick, with its lowest 50% of atoms held. It has (111) terraces three atoms wide, between (100) steps. In rev-vdW-DF2's tests of this slab with Cl, CO and an adatom, a finer k-mesh than the energies' moved an energy of adsorption by up to 0.02 eV (1.3%), a wider cell (where the site was the same) by 0.006 eV (0.4%), and more held layers by 0.03 eV (1.7%), where the percentages are of those energies' mean size. The clean slab has no moment in rev-vdW-DF2, but r²SCAN+rVV10 has a magnetic state that is 2 meV an atom lower, which isn't used.", "method": "Plane-wave PAW DFT in our DFT code. rev-vdW-DF2 made the structures and vibrations, from starts that learned potentials proposed, and r²SCAN+rVV10, optB88-vdW and RPBE are single points on those structures. optB88-vdW is close kin to rev-vdW-DF2, so their agreement shows little, and RPBE has no dispersion, so it binds large fragments too weakly. A star marks what is adsorbed. Each fragment is alone in its cell on a clean face, where a film that grows is crowded and rough. Energies are electronic, with no zero-point energy unless they say so. The slab is Rh72, with its lowest 36 atoms held, in a cell of 1.07 nm² by 22.5 Å, with a dipole correction. Its k-mesh is 2×2 shifted for structures and 3×3 for energies, which are extrapolated from a Gaussian smearing of 0.2 eV. Each energy had a search for lower electronic states. rev-vdW-DF2's also tested for a magnet, and the other methods have spin only where it found one. Wavenumbers are with the slab held still, so by the reduced mass the stretch of a bond to one of its atoms is too low, by up to about half where that atom is much the lighter. Reactants and products are each at their lowest found, and apart, from runs that aren't among those timed here. Atoms count as bonded within 1.22 times the sum of their covalent radii plus 0.1 Å, and hollows of different stacking aren't told apart.", "search": "The learned potential PET-MAD began 18 scans and 40 guesses with the bonds half made, and refined the lowest, which it also tried at 24 other places. Another learned potential climbed from 32 copies of the lowest tops. DFT tried 2 of the lowest paths, and a lower one may exist. Moves between sites and conformers are taken to be faster than the step. One calculator jumped between all these structures, which is the likely cause of any warning on its trajectory's energy.", "known_errors": ["Against 15 barriers of small molecules on Ru, Rh, Ir and NiAl, derived from measurements (three are those of functionals that match molecular beams, one of them RPBE), the mean absolute error was 0.41 eV (46% of the mean size) in rev-vdW-DF2, 0.50 (55%) in r²SCAN+rVV10, 0.35 (39%) in optB88-vdW and 0.16 (18%) in RPBE. On average rev-vdW-DF2 put the 7 from the gas 0.56 eV (77%) too low, the 5 splittings on the surface 0.29 eV (31%) too low and the 3 recombinations 0.28 eV (22%) too high. In rev-vdW-DF2, 29 differences between them of over 0.2 eV (0.87 on average) were 58% off, and 86% had the right sign. So rev-vdW-DF2 missed our pass mark (0.2 eV and 25%, with differences under 50% off and 85% right in sign). RPBE met it. Trends between faces are barely tested. No measured case had a halogen, a precursor or a large ligand, or was on Mo or a silicide.", "A random 162 steps were searched again on PET-MAD alone, about three times as hard and from another seed. In rev-vdW-DF2 its top was over 0.1 eV lower (about 14% of a typical barrier) in 24, and that much higher in 11. Only 10 of the lower ones were converged saddles that lead to the products, and those were at most 0.5 eV lower.", "As a test of the program alone, VASP made r²SCAN+rVV10 single points on the same structures for 1099 steps of smaller fragments without spin. Its barriers differed from our DFT code's by a mean 0.004 eV (0.6% of their mean size), and by at most 0.03."], "outcome": "The top is a saddle that was converged on DFT's forces, with a negative curvature along its mode. DFT relaxations from its two sides gave the structures before and after it. Those could stop at 0.05 eV/Å, so either may be a shelf and no true minimum.", "top_above_the_reactants_eV": {"rev-vdW-DF2": 0.26, "r²SCAN+rVV10": 0.22, "optB88-vdW": 0.31, "RPBE": 0.24, "range": "0.09 eV, 35% of their mean size (0.09 eV without RPBE)"}, "reaction_energy_eV": {"rev-vdW-DF2": -0.57, "r²SCAN+rVV10": -0.72, "optB88-vdW": -0.54, "RPBE": -0.6, "range": "0.18 eV, 30% of their mean size (0.18 eV without RPBE)", "signs": "agree"}, "rates": {"about": "By transition-state theory, at kT/h over the highest in free energy of the top and the two sides, with no tunnelling, diffusion or count of equivalent paths. Where two fragments meet, a constant is per site, and is to be multiplied by both coverages. The adsorbate's atoms vibrate harmonically on a rigid slab, with imaginary modes and those under 50 cm⁻¹ raised to that, which understates the entropy of what is loosely bound.", "°C": [200, 300, 400], "forward": {"rev-vdW-DF2_zero_point_change_to_the_top_eV": -0.01, "rev-vdW-DF2_prefactor_over_the_top_at_300_°C_per_s": "2.2e+12", "log10_rate_constant_per_s": {"rev-vdW-DF2": [9.6, 10.1, 10.4], "r²SCAN+rVV10": [10.1, 10.5, 10.8], "optB88-vdW": [9.1, 9.7, 10.1], "RPBE": [9.9, 10.3, 10.6], "range": [1.0, 0.8, 0.7], "range_without_RPBE": [1.0, 0.8, 0.7]}}, "backward": {"rev-vdW-DF2_zero_point_change_to_the_top_eV": -0.02, "rev-vdW-DF2_prefactor_over_the_top_at_300_°C_per_s": "3.2e+12", "log10_rate_constant_per_s": {"rev-vdW-DF2": [3.8, 5.3, 6.4], "r²SCAN+rVV10": [2.6, 4.3, 5.6], "optB88-vdW": [3.6, 5.2, 6.3], "RPBE": [3.8, 5.3, 6.4], "range": [1.2, 1.0, 0.8], "range_without_RPBE": [1.2, 1.0, 0.8]}}}, "in_rev-vdW-DF2": {"apart": {"BCl*": "B to 4 Rh; Cl to 1 Rh", "B*": "B to 5 Rh", "Cl*": "Cl to 2 Rh"}, "along_the_path": {"before": {"eV_against_the_top_on_the_structures_mesh": -0.23, "parting_B1–Cl2_Å": 1.8, "bonded": "B to 4 Rh"}, "top": {"eV_against_the_top_on_the_structures_mesh": 0.0, "parting_B1–Cl2_Å": 2.12, "bonded": "B to 5 Rh; Cl to 2 Rh"}, "after": {"eV_against_the_top_on_the_structures_mesh": -0.52, "parting_B1–Cl2_Å": 3.15, "bonded": "B to 5 Rh; Cl to 2 Rh"}}, "at_the_top": {"bonds_to_the_slab_Å": {"B1–Rh(s)": [2.04, 2.04, 2.09, 2.09, 2.58], "Cl2–Rh(s)": [2.52, 2.52]}, "own_bonds_Å": {"B1–Cl2": 2.12}, "bader_charge_e": -0.01, "bader_charges_e": {"B1": 0.4, "Cl2": -0.4}, "work_function_eV": {"clean": 5.15, "with_it": 5.23}, "d_band_centre_of_the_bonded_atoms_when_clean_eV": -1.84, "largest_move_of_a_slab_atom_Å": 0.14, "wavenumbers_cm-1": "101i 99 210 239 515 537", "structure_Å": "B1 0.00 0.00 -0.10; Cl2 -0.35 -0.42 1.95; Rh(s) -0.92 -1.13 -2.22; Rh(s) -0.57 1.50 -1.36; Rh(s) 1.58 -0.26 -1.36; Rh(s) 0.15 -2.07 0.11; Rh(s) -2.06 -0.27 0.11"}}, "run_times": ["a search for a fragment's poses with the learned potential PET-MAD (74 atoms): 98 s on 16 vCPUs (AMD EPYC).", "a search for a step's saddles with the learned potential PET-MAD (74 atoms): 365 s on 16 vCPUs (Intel Xeon).", "rev-vdW-DF2 search for a saddle and its ends in our DFT code, with the learned potential PET-MAD choosing the steps (74 atoms): 1,063 s on 16 vCPUs (AMD EPYC).", "rev-vdW-DF2 relaxation of a slab in our DFT code (72 atoms): 34 s on 16 vCPUs (AMD EPYC).", "rev-vdW-DF2 single point on a slab in our DFT code, with a search for lower electronic states, 3 runs (72 to 74 atoms): 15 to 667 s each on 16 vCPUs (AMD EPYC, Intel Xeon).", "r²SCAN+rVV10 single point on a slab in our DFT code, with a search for lower electronic states, 2 runs (72 to 74 atoms): 139 to 161 s each on 16 vCPUs (AMD EPYC).", "optB88-vdW single point on a slab in our DFT code, with a search for lower electronic states, 2 runs (72 to 74 atoms): 33 to 67 s each on 16 vCPUs (AMD EPYC).", "RPBE single point on a slab in our DFT code, with a search for lower electronic states, 2 runs (72 to 74 atoms): 38 to 76 s each on 16 vCPUs (AMD EPYC, Intel Xeon).", "searches for saddles and their ends with a learned potential, and not DFT (74 atoms): 16 s on one shared H100.", "rev-vdW-DF2 force constants of an adsorbate by finite differences in our DFT code (74 atoms): 245 s on 16 vCPUs (Intel Xeon)."]}